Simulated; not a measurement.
{"formula": "YIrO4", "space_group": "P2_1/c", "property": "phonon spectrum", "method": {"name": "harmonic phonons by finite displacements in r²SCAN", "program": "Our DFT code for the forces and phonopy 4.13 for the interpolation, with our own scripts for the force constants and sums", "known_error": "In our tests of r²SCAN, 11 of 136 crystals with a measured structure had an imaginary mode, and in 7 crystals whose lowest mode was at 20i to 73i cm⁻¹, VASP's lay within 9 cm⁻¹ of it."}, "notes": ["The force constants are from frozen waves at 8 distinct wavevectors, on a superlattice that is at least 10 Å across.", "The k-mesh stands for a supercell 36 Å across, and not the 48 or more that we aim at in a metal, to keep within our limits on one calculation's memory and time. The softest waves were calculated again with more k-points.", "The zone's boundary is listed only where a wave doubles the cell.", "The dispersion's lines are in the reciprocal axes of the conventional cell, and run from Γ up to the wave that doubles the primitive cell. A point with * is interpolated, which is least sure for the lowest branches, and can make a real mode imaginary. Without the LO–TO splitting, its longitudinal modes may be too low at ζ = 0, and any interpolated point is less sure.", "A negative frequency is an imaginary one.", "Wavevectors q are in the reciprocal axes of the conventional cell.", "The values leave out spin–orbit coupling.", "The remaining notes are on the crystal's structure and ground state.", "The ground state's two gaps alone don't show whether spin–orbit coupling has inverted the bands.", "The magnetic orders were compared without spin–orbit coupling, which is strong on Ir, and can change which is lowest.", "r²SCAN can choose the wrong magnetic order, or give one to a crystal that really has none."], "caution": "Some of these results are doubtful; see the notes after them.", "structure": {"cell": {"a": 7.524, "b": 5.334, "c": 7.335, "beta": 98.94}, "sites": [["Y", "4e", 0.1523, 0.2205, 0.392], ["Ir", "4e", 0.338, 0.7292, 0.1995], ["O", "4e", 0.1121, 0.5257, 0.1764], ["O", "4e", 0.1873, 0.0122, 0.1205], ["O", "4e", 0.3328, 0.6228, 0.9445], ["O", "4e", 0.4399, 0.0976, 0.8049]], "relaxed_in": "r²SCAN", "starting_structure": "a calculated one from the Alexandria database"}, "values": {"has_imaginary_modes": true, "most_imaginary_frequency_cm-1": -19, "most_imaginary_at": "q = (1/2, 0, 0)", "highest_frequency_cm-1": 723, "optical_frequencies_at_gamma_cm-1": [74, 92, 98, 100, 112, 122, 128, 144, 144, 147, 151, 164, 166, 178, 179, 189, 192, 194, 200, 210, 213, 245, 254, 264, 282, 283, 288, 293, 295, 304, 304, 306, 330, 332, 344, 354, 358, 360, 375, 393, 396, 407, 412, 414, 425, 463, 465, 468, 480, 497, 509, 520, 528, 532, 536, 567, 576, 604, 620, 625, 626, 633, 648, 650, 652, 684, 706, 708, 720], "frequencies_at_zone_boundary_cm-1": {"q = (1/2, 0, 0)": [-19, 59, 59, 80, 90, 103, 109, 119, 120, 130, 137, 144, 154, 156, 161, 163, 174, 183, 184, 184, 198, 209, 214, 223, 238, 254, 273, 275, 278, 280, 282, 296, 301, 308, 312, 315, 339, 354, 354, 357, 363, 367, 396, 398, 408, 415, 419, 426, 460, 475, 482, 494, 495, 496, 512, 522, 526, 536, 568, 576, 611, 618, 619, 624, 629, 647, 650, 674, 680, 703, 708, 723], "q = (1/2, 0, 1/2)": [55, 55, 86, 86, 103, 103, 115, 115, 134, 134, 144, 144, 146, 146, 162, 162, 176, 176, 184, 184, 203, 203, 213, 213, 255, 255, 260, 260, 280, 280, 290, 290, 307, 307, 324, 324, 336, 336, 348, 348, 372, 372, 404, 404, 411, 411, 422, 422, 468, 468, 487, 487, 500, 500, 516, 516, 525, 525, 552, 552, 622, 622, 630, 630, 650, 650, 672, 672, 695, 695, 707, 707], "q = (0, 0, 1/2)": [58, 58, 76, 76, 93, 93, 112, 112, 128, 128, 141, 141, 158, 158, 164, 164, 176, 176, 183, 183, 196, 196, 209, 209, 258, 258, 264, 264, 285, 285, 294, 294, 301, 301, 318, 318, 344, 344, 349, 349, 371, 371, 401, 401, 412, 412, 423, 423, 466, 466, 487, 487, 495, 495, 516, 516, 537, 537, 560, 560, 614, 614, 624, 624, 657, 657, 679, 679, 686, 686, 707, 707], "q = (0, 1/2, 0)": [70, 70, 90, 90, 99, 99, 115, 115, 130, 130, 137, 137, 144, 144, 158, 158, 169, 169, 182, 182, 213, 213, 222, 222, 245, 245, 247, 247, 278, 278, 296, 296, 315, 315, 337, 337, 342, 342, 355, 355, 389, 389, 391, 391, 414, 414, 426, 426, 463, 463, 488, 488, 502, 502, 528, 528, 550, 550, 561, 561, 607, 607, 612, 612, 632, 632, 666, 666, 694, 694, 708, 708], "q = (0, 1/2, 1/2)": [80, 80, 87, 87, 111, 111, 124, 124, 127, 127, 135, 135, 156, 156, 158, 158, 182, 182, 184, 184, 199, 199, 207, 207, 240, 240, 262, 262, 287, 287, 305, 305, 305, 305, 336, 336, 337, 337, 350, 350, 392, 392, 394, 394, 411, 411, 422, 422, 480, 480, 483, 483, 507, 507, 508, 508, 550, 550, 561, 561, 611, 611, 611, 611, 657, 657, 658, 658, 695, 695, 705, 705], "q = (1/2, 1/2, 0)": [85, 85, 95, 95, 100, 100, 119, 119, 125, 125, 130, 130, 152, 152, 156, 156, 165, 165, 188, 188, 205, 205, 230, 230, 239, 239, 260, 260, 271, 271, 300, 300, 313, 313, 326, 326, 354, 354, 356, 356, 381, 381, 389, 389, 408, 408, 424, 424, 463, 463, 492, 492, 494, 494, 526, 526, 546, 546, 568, 568, 612, 612, 622, 622, 628, 628, 666, 666, 691, 691, 711, 711], "q = (1/2, 1/2, 1/2)": [85, 85, 92, 92, 115, 115, 118, 118, 130, 130, 146, 146, 148, 148, 163, 163, 180, 180, 180, 180, 197, 197, 209, 209, 257, 257, 258, 258, 282, 282, 286, 286, 326, 326, 328, 328, 339, 339, 347, 347, 387, 387, 392, 392, 417, 417, 418, 418, 474, 474, 485, 485, 497, 497, 522, 522, 544, 544, 557, 557, 610, 610, 618, 618, 647, 647, 676, 676, 697, 697, 699, 699]}, "dispersion_cm-1": {"(ζ, 0, 0)": {"ζ = 0": [0, 0, 0, 74, 92, 98, 100, 112, 122, 128, 144, 145, 147, 151, 164, 166, 178, 179, 189, 192, 194, 200, 210, 213, 245, 254, 264, 282, 283, 288, 293, 295, 303, 304, 306, 330, 332, 344, 354, 358, 360, 375, 393, 396, 407, 412, 414, 425, 463, 465, 468, 480, 497, 509, 520, 528, 532, 536, 567, 576, 604, 620, 625, 626, 633, 648, 650, 652, 684, 706, 708, 720], "ζ = 1/4*": [-15, 30, 57, 78, 86, 94, 108, 113, 124, 135, 135, 147, 152, 155, 161, 164, 176, 181, 184, 191, 194, 205, 213, 217, 242, 254, 267, 279, 282, 284, 287, 295, 303, 305, 309, 321, 341, 343, 355, 356, 364, 371, 394, 397, 407, 414, 417, 425, 462, 469, 476, 482, 498, 504, 517, 523, 531, 536, 567, 577, 607, 618, 622, 625, 636, 641, 649, 667, 682, 704, 708, 722], "ζ = 1/2": [-19, 59, 59, 80, 90, 103, 109, 119, 120, 130, 137, 144, 154, 156, 161, 163, 174, 183, 184, 184, 198, 209, 214, 223, 238, 254, 273, 275, 278, 280, 282, 296, 301, 308, 312, 315, 339, 354, 354, 357, 363, 367, 396, 398, 408, 415, 419, 426, 460, 475, 482, 494, 495, 496, 512, 522, 526, 536, 568, 576, 611, 618, 619, 624, 629, 647, 650, 674, 680, 703, 708, 723]}, "(0, ζ, 0)": {"ζ = 0": [0, 0, 0, 74, 92, 98, 100, 112, 122, 128, 144, 145, 147, 151, 164, 166, 178, 179, 189, 192, 194, 200, 210, 213, 245, 254, 264, 282, 283, 288, 293, 295, 303, 304, 306, 330, 332, 344, 354, 358, 360, 375, 393, 396, 407, 412, 414, 425, 463, 465, 468, 480, 497, 509, 520, 528, 532, 536, 567, 576, 604, 620, 625, 626, 633, 648, 650, 652, 684, 706, 708, 720], "ζ = 1/6*": [-18, 34, 62, 79, 91, 102, 103, 121, 122, 129, 142, 143, 148, 149, 154, 164, 167, 181, 185, 188, 201, 205, 215, 216, 241, 245, 268, 272, 286, 287, 287, 294, 303, 316, 316, 330, 333, 344, 357, 358, 361, 380, 393, 398, 408, 410, 418, 424, 465, 468, 469, 482, 492, 509, 526, 528, 531, 542, 563, 577, 603, 619, 620, 624, 635, 640, 655, 659, 686, 705, 708, 717], "ζ = 1/4*": [8, 51, 82, 84, 94, 106, 106, 122, 127, 128, 138, 142, 146, 148, 151, 161, 162, 181, 185, 185, 205, 207, 219, 219, 235, 244, 265, 269, 278, 286, 289, 297, 303, 320, 324, 331, 335, 344, 357, 359, 367, 383, 393, 400, 406, 413, 419, 425, 466, 467, 474, 485, 490, 509, 527, 528, 536, 545, 559, 576, 602, 615, 620, 621, 635, 635, 658, 664, 687, 704, 707, 713], "ζ = 1/2": [70, 70, 90, 90, 99, 99, 115, 115, 130, 130, 137, 137, 144, 144, 158, 158, 169, 169, 182, 182, 213, 213, 222, 222, 245, 245, 247, 247, 278, 278, 296, 296, 315, 315, 337, 337, 342, 342, 355, 355, 389, 389, 391, 391, 414, 414, 426, 426, 463, 463, 488, 488, 502, 502, 528, 528, 550, 550, 561, 561, 607, 607, 612, 612, 632, 632, 666, 666, 694, 694, 708, 708]}, "(0, 0, ζ)": {"ζ = 0": [0, 0, 0, 74, 92, 98, 100, 112, 122, 128, 144, 145, 147, 151, 164, 166, 178, 179, 189, 192, 194, 200, 210, 213, 245, 254, 264, 282, 283, 288, 293, 295, 303, 304, 306, 330, 332, 344, 354, 358, 360, 375, 393, 396, 407, 412, 414, 425, 463, 465, 468, 480, 497, 509, 520, 528, 532, 536, 567, 576, 604, 620, 625, 626, 633, 648, 650, 652, 684, 706, 708, 720], "ζ = 1/4*": [31, 38, 71, 73, 88, 103, 105, 110, 114, 124, 141, 150, 151, 156, 161, 167, 174, 182, 187, 187, 199, 202, 205, 208, 248, 255, 263, 277, 285, 286, 291, 294, 301, 310, 314, 316, 337, 344, 354, 355, 365, 376, 393, 404, 404, 415, 416, 424, 464, 466, 471, 481, 504, 506, 514, 524, 530, 544, 550, 575, 607, 616, 625, 626, 648, 652, 656, 667, 683, 703, 705, 717], "ζ = 1/2": [58, 58, 76, 76, 93, 93, 112, 112, 128, 128, 141, 141, 158, 158, 164, 164, 176, 176, 183, 183, 196, 196, 209, 209, 258, 258, 264, 264, 285, 285, 294, 294, 301, 301, 318, 318, 344, 344, 349, 349, 371, 371, 401, 401, 412, 412, 423, 423, 466, 466, 487, 487, 495, 495, 516, 516, 537, 537, 560, 560, 614, 614, 624, 624, 657, 657, 679, 679, 686, 686, 707, 707]}}, "density_of_states": {"bin_width_cm-1": 40, "percent_of_modes": [0, 2, 8, 10, 8, 5, 6, 8, 8, 5, 6, 4, 6, 5, 2, 7, 4, 6, 0], "percent_imaginary": "<0.1"}, "mean_frequency_cm-1": null, "zero_point_energy_meV_per_atom": null, "vibrational_entropy_J_per_K_mol_atoms": null, "isochoric_heat_capacity_J_per_K_mol_atoms": null}, "ground_state": {"method": "r²SCAN", "program": "our DFT code", "energy_above_hull_meV_per_atom": 11, "magnetic_order": "antiferromagnetic"}, "notes_on_the_results": {"notes": ["With so small a gap the electrons are smeared by 0.15 eV, as a metal's are, which can put some of them across it.", "The band gap in r²SCAN is too small for Born charges, so the LO–TO splitting is left out near Γ, and the top of each band of modes may be too low. So may the highest frequency, and any gap between the bands may be too wide or not be real.", "There are imaginary modes at 1 of the 8 wavevectors that were calculated. The lowest calculated mode is 19i cm⁻¹ at q = (1/2, 0, 0). It has 51% of its kinetic energy on Ir, 30% on Y and 19% on O, and moves the atoms mostly along b. O moves furthest. So the crystal would probably distort at 0 K, unless zero-point motion prevents it. Heat can make such a structure stable, which harmonic phonons can't show.", "The sums over the modes don't count as values, since they need every mode to be real. With every imaginary mode taken as a real one of the same size, the sums over the zone give a mean frequency of 354 cm⁻¹, a zero-point energy of 65.9 meV per atom, and at 298 K an entropy of 19.5 and a heat capacity of 19.1 J/(K·mol of atoms). The lowest gap in the spectrum runs from 428 to 460 cm⁻¹.", "The forces are those of its calculated antiferromagnetic order at 0 K.", "The remaining notes are on the crystal's structure and ground state.", "Without a U, the gap in r²SCAN of a compound with moments on an open d shell can be several times too narrow.", "By the formula's charges, its Ir has four 5d electrons, and in an octahedron spin–orbit coupling usually leaves such an ion with no moment (J = 0). So the real crystal may well have no moments on Ir, and no order of them. In our tests K₂OsBr₆ and Ba₂YIrO₆ kept their moments even with the coupling, though both are really non-magnetic (Warzanowski et al., doi:10.1103/PhysRevB.108.125120, 2023; and Hammerath et al., arXiv:1707.06027, 2017)."]}, "run_times": {"this_property": ["Our DFT code, r²SCAN single point, 182 runs (spin-polarised): from 41 s (24 atoms, 128 k-points) to 7.5 min (48 atoms, 192 k-points) on 16 vCPUs (AMD EPYC), summing to 6.2 h.", "phonopy, phonon spectrum and thermal properties from given force constants (24 atoms): 3 s on 4 vCPUs (AMD EPYC).", "phonopy, phonon density of states from given force constants (24 atoms): 2 s on 4 vCPUs (AMD EPYC).", "phonopy, phonon dispersion from given force constants (24 atoms): 2 s on 4 vCPUs (AMD EPYC).", "Together these used 99 vCPU-hours."]}}